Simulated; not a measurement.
{"formula": "RaAmO3", "space_group": "R-3c", "property": "band gap", "method": {"name": "HSE06, without phonons or spin–orbit coupling", "program": "our DFT code", "known_error": "We have no test on such magnets, and in our tests on four magnetic dioxides of actinides HSE06 missed the measured gap by 0.3 eV on average."}, "notes": ["Whether the gap is direct is judged in the zone of the magnetic cell, which is twice as large as the crystal's primitive cell and folds its bands.", "With americium this gap may depend on the code: in our one test, of its diiodide, VASP's was 0.4 eV narrower than our DFT code's.", "Spin–orbit coupling, which is left out, splits a partly filled f shell, and may change this gap markedly.", "The remaining notes are on the crystal's structure and ground state.", "Nearly all the compounds of Am and Ra from which the hull is built are copies of like elements' compounds, so a missing competing phase is likelier than usual.", "A partly filled 5f shell has several states in r²SCAN, and a calculation can end in one that is up to 0.1 eV per atom above the lowest, with another gap and another ranking of the magnetic orders. In our tests against measurement, r²SCAN bound trivalent americium too weakly, by about 0.8 eV for each Am atom, and tetravalent by 0.4. So it can make americium divalent where it really isn't.", "r²SCAN puts the filled 5f levels of americium too high and the empty ones too low, so the real gap may be much wider than r²SCAN's, as it was by 1.5 to 2 eV in our tests of three dioxides.", "r²SCAN can choose the wrong magnetic order, or give one to a crystal that really has none."], "caution": "The crystal's structure or ground state is in some doubt; see the notes after the results.", "structure": {"cell": {"a": 6.266, "c": 15.247}, "sites": [["Ra", "6a", 0, 0, 0.25], ["Am", "6b", 0, 0, 0], ["O", "18e", 0.4637, 0, 0.25]], "relaxed_in": "r²SCAN", "starting_structure": "a guess, made by putting other elements into another crystal's structure, with its cell estimated from like compounds, by learned potentials and a fit to DFT's volumes"}, "values": {"band_gap_eV": 2.47, "gap_type": "indirect", "least_direct_gap_eV": 2.74, "band_gap_with_spin_orbit_eV": null}, "ground_state": {"method": "r²SCAN", "program": "our DFT code", "energy_above_hull_meV_per_atom": 0, "band_gap_eV": 0.73, "band_gap_with_spin_orbit_eV": 0.69, "magnetic_order": "antiferromagnetic"}, "notes_on_the_results": {"notes": ["HSE06 with spin–orbit coupling isn't set up here for magnets. The change that the coupling makes in r²SCAN would leave a gap of 2.43 eV, but what it does to this partly filled shell there needn't hold in HSE06.", "The remaining notes are on the crystal's structure and ground state.", "The ground state's moments on americium are the spins alone, without the orbital moments that spin–orbit coupling brings. The real moments on americium, and their order, may be quite different, or they may vanish.", "In its magnetic order, a distortion strains the crystal by up to 0.8% and shifts atoms by up to 0.06 Å, which is averaged out in the structure that is given."]}, "run_times": {"this_property": ["Our DFT code, HSE06 single point with band energies, 2 runs (20 atoms, 12 k-points, bands at 7 k-points, spin-polarised): 8.5 to 12 min each on 32 vCPUs (Intel Xeon).", "Our DFT code, PBEsol+U single point, 2 runs (20 atoms, 8 k-points, spin-polarised): 25 to 35 s each on 4 vCPUs (Intel Xeon).", "Our DFT code, PBEsol+U search for the lowest filling of the orbitals (20 atoms, 8 k-points, spin-polarised, light settings): 5.2 min on 4 vCPUs (Intel Xeon).", "Together these used 11 vCPU-hours."]}}